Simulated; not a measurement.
{"formula": "GaN", "space_group": "P6_3mc", "property": "point defect", "of": {"defect": "Co on Ga's site"}, "method": {"name": "HSE06 supercell at one k-point, with the atoms relaxed from where r²SCAN left them after a search in PBEsol, and corrected for its size, with r²SCAN's changes of energy in a larger supercell of 140 atoms", "program": "VASP 6.6.1, with our DFT code for the band gap and the permittivities, and pydefect 0.10.1 for the correction", "known_error": "Twelve levels of V to Ni in five semiconductors, none an oxide or halide, lay 0.2 eV too near the valence band on average and up to 0.75; those tests had no larger supercell and no relaxation in the hybrid. This method failed a later check on 3d metals on a host atom's site, though it would have passed without the cases in Ge. It missed 10 of 29 measured levels, and we allowed at most a fifth. With each missed one put at a band edge, it was off by 22% of the gap on average, and a guess of mid-gap by 22%. That leaves out 16 more, which it hadn't settled or hadn't been run for. Of the 14 in hosts other than Ge it missed 1, and was off by 9%, against that guess's 22%."}, "notes": ["Charges from +2 to −2 were calculated, in a supercell of 72 atoms whose images lie 9.5 Å apart. There, at one mean-value k-point, away from Γ, VASP relaxed 27 defect structures with PBEsol, and then, with r²SCAN, the best at each charge that the defect held. A relaxation stops, often at its first step in the second functional, once it is predicted to gain under 4 meV more in the first or 8 meV in the second, and that gain is counted. One that runs out of steps may have up to 50 meV left. The size correction (after Kumagai and Oba) uses a static permittivity of 9.6 to 10.6 by axis.", "Where Co has a partly filled d or f shell, its levels are less sure, since its starting structures and spins come from semilocal functionals, and a hybrid too can misplace such a shell.", "An electron that might trap itself beside it wasn't sought. Only the nearest neighbours are listed, so longer bonds may be left out.", "The remaining notes are on the crystal's structure and ground state.", "The gap in r²SCAN is typically 20 to 30% too narrow, by our tests."], "caution": "Some of these results are doubtful; see the notes after them.", "values": {"host_band_gap_eV": 3.2, "stable_charges": [1, 0, -1], "transition_levels": [{"charges": "+1/0", "above_valence_band_eV": 0.1, "below_conduction_band_eV": 3.09}, {"charges": "0/-1", "above_valence_band_eV": 1.46, "below_conduction_band_eV": 1.74}], "capture_of_a_carrier": {"charge_before": 0, "captures": "electron", "zero_phonon_line_eV": 1.74, "relaxation_energy_eV": 0.5, "mean_phonon_energy_meV": 77, "huang_rhys_factor": 6.4, "classical_barrier_to_nonradiative_capture_eV": 0.77, "emission_peak_if_radiative_eV": 1.24, "emission_width_at_300_K_eV": 0.48}}, "structure": {"cell": {"a": 3.183, "c": 5.183}, "sites": [["Ga", "2b", "1/3", "2/3", 0], ["N", "2b", "1/3", "2/3", 0.3768]], "relaxed_in": "r²SCAN", "starting_structure": "a calculated one from the Materials Project"}, "ground_state": {"method": "r²SCAN", "program": "our DFT code", "energy_above_hull_meV_per_atom": 0, "magnetic_order": "none"}, "notes_on_the_results": {"notes": ["VASP then relaxed the perfect cell and six of the defect's structures in HSE06, on the same lattice. The perfect cell's atoms hardly moved. The valence-band top is the perfect cell's highest level, moved by r²SCAN's step from its k-point to the true top, and the gap of 3.2 eV is HSE06's by our DFT code.", "With r²SCAN, VASP also relaxed the states that are stable or nearly so in a larger supercell, of 140 atoms whose images lie 12.2 Å apart, and corrected them likewise. That changed their energies by 0.00 eV at +2, +0.05 eV at +1, +0.04 eV at 0 and 0.00 eV at −1. HSE06 wasn't run in that cell, and its energies at those charges are given the same changes.", "As the Fermi level rises through the gap, the defect's charge goes from +1 to 0, then −1. (+1/0) lies 0.10 eV above the valence-band top and 3.09 eV below the conduction-band bottom. (0/−1) lies 1.46 eV above the valence-band top and 1.74 eV below the conduction-band bottom.", "Counting from the valence-band top, the study from r²SCAN's energies, in the same gap, has (+2/+1) at 0.38 eV; (+1/0) at 0.69 eV; (0/−1) at 1.80 eV.", "At a charge of 0, with four unpaired electrons and 80% of the atoms' spin on one Co, it has 4 N at 1.95 Å, where Ga had 4 N at 1.95 Å. At a charge of −1, with three unpaired electrons and 92% of the atoms' spin on one Co, it has 4 N at 2.01 Å, where Ga had 4 N at 1.95 Å. At a charge of +1, with five unpaired electrons and 68% of the atoms' spin on one Co, it has 4 N at 1.91 Å, where Ga had 4 N at 1.95 Å.", "The defect's own relaxation in HSE06 gained 0.02 eV at +2, 0.00 eV at +1, 0.02 eV at 0, 0.02 eV at −1 and 0.15 eV at −2.", "At a charge of 0 the defect can capture an electron from the conduction-band bottom, which frees 1.74 eV. The atoms then move, by 0.9 amu^½ Å in mass-weighted distance, and give 0.50 eV to phonons, so the emission peaks at 1.24 eV. Of that relaxation, 0.17 eV is the correction for the cell's size, mostly for the ions' polarisation beyond it. The motion and its forces are only those within the cell. By the forces that set off that motion, the phonons' mean energy is 77 meV, and so the Huang–Rhys factor is 6.4. That makes the band 0.46 eV wide at half its height in the cold, and 0.48 eV at 300 K. The two states' parabolas cross 0.77 eV up, which is the classical barrier to capture without light. Any error in HSE06's gap passes into these energies. Stiff modes rule the phonons' mean energy, so the Huang–Rhys factor is a lower bound. This isn't the light of a transition within Co's own d or f shells, which wasn't calculated. In our one test, HSE06 put the emission of C in GaN 0.6 eV too low.", "In r²SCAN another spin lay about as low at a charge of +1. The hybrid may not have been run with that spin, so such a charge may be more stable than it seems here.", "The level (+1/0) lies so near the valence-band top that the charge +1 may not be stable. HSE06 often makes so wide a gap too narrow, by a few tenths of an eV or, in the widest, by over 2 eV, so levels may lie further from one edge or both than is given, and one just inside the true gap may be missed.", "The functionals r²SCAN and HSE06 agree that this defect can turn positive (a donor level) or negative (an acceptor level), but not on its charges: in r²SCAN it is stable at a charge of +2, +1, 0 and −1; in HSE06 at +1, 0 and −1. A level counts here however deep it is, and needn't dope the crystal. Of the levels that can be compared, (+1/0) differs most: r²SCAN and HSE06 put it 22% and 3% of the way up their gaps, and differ by 19% of the gap. These results aren't independent: the hybrid starts from r²SCAN's structures and spins and tries no other charge, and r²SCAN takes HSE06's band edges. The defect wasn't calculated in DD-RSH-CAM.", "Across a series of dopants on Ga's site in this crystal, r²SCAN, HSE06 and DD-RSH-CAM mostly agree on the trend of the levels that all three give as values. Among 13 dopants, 24 pairs of those levels have the same charges and lie at least 5% of the gap apart in some functional, and all three put 23 of these pairs in the same order. That leaves out any level that one of them doesn't settle, on which they may agree less. On whether a dopant can turn positive, negative, both or neither anywhere in the gap, they agree for 11 of the 13 whose stable charges all three give."]}, "run_times": {"this_property": ["Our DFT code, r²SCAN single point (4 atoms, 245 k-points): 5 s on 4 vCPUs (AMD EPYC).", "Our DFT code, HSE06 single point (4 atoms, 245 k-points): 9 s on 16 vCPUs (AMD EPYC).", "Our DFT code, r²SCAN single point with band energies (4 atoms, 486 k-points, bands at 4 k-points): 3 s on 4 vCPUs (AMD EPYC).", "Our DFT code, r²SCAN DFPT Γ-point phonons, permittivity and Born charges with their ground state (4 atoms, 486 k-points, further k-points of its own for the field's response): 17 s on 4 vCPUs (AMD EPYC).", "pydefect, finite-size charge corrections, 41 runs: 2 to 4 s each on 4 vCPUs, summing to 94 s.", "Its runs, timed or not, include those on the perfect crystal, and the semilocal search for the defect's structures."]}}